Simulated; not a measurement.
{"formula": "Ce3Rh4Si4", "space_group": "Immm", "property": "Bader charges", "method": {"name": "r²SCAN, with Bader's analysis of the density", "program": "our DFT code", "known_error": "In our tests on over 100 crystals, our DFT code's and VASP's mean charges of an element differed by 0.01 e in the median, and by about 0.3 e at most, in perchlorates, where our DFT code's match a calculation with all the electrons."}, "notes": ["Sites are numbered by element in the order of the structure's list, and are given only where an element's atoms differ by 0.05 e or more.", "A Bader charge is not an oxidation state: in a salt it's usually smaller, and in an alloy it also counts how the atoms share the space.", "Our own script averages the atoms' charges, and gives any maximum of the density on a bond between two like atoms of a non-metal or metalloid to those atoms.", "Electrons between the atoms, as in an electride, count as an atom's unless the density has a maximum there.", "The remaining notes are on the crystal's structure and ground state.", "r²SCAN leaves the 4f electron of trivalent Ce at the Fermi level, which can make an insulator a metal. A partly filled 4f shell has several states in r²SCAN, and a calculation can end in one that is up to 0.1 eV per atom above the lowest.", "r²SCAN can give a metal moments that are too large, or that the real one lacks, and can choose the wrong order."], "caution": "The crystal's structure or ground state is in some doubt; see the notes after the results.", "values": {"mean_charges_e": {"Ce": 1.56, "Rh": -1.13, "Si": -0.04}, "charges_of_unlike_sites_e": {"Rh1": -1.01, "Rh2": -1.25, "Si1": -0.51, "Si2": 0.44}, "mean_basin_volumes_Å3": {"Ce": 19.6, "Rh": 20.7, "Si": 16.1}}, "structure": {"cell": {"a": 4.046, "b": 4.165, "c": 24.442}, "sites": [["Ce", "2a", 0, 0, 0], ["Ce", "4j", 0.5, 0, 0.3557], ["Rh", "4i", 0, 0, 0.2499], ["Rh", "4j", 0.5, 0, 0.0995], ["Si", "4i", 0, 0, 0.4516], ["Si", "4j", 0.5, 0, 0.1986]], "relaxed_in": "r²SCAN", "starting_structure": "a calculated one from the Materials Project"}, "ground_state": {"method": "r²SCAN", "program": "our DFT code", "energy_above_hull_meV_per_atom": 3, "magnetic_order": "ferromagnetic", "kind_of_order_is_decided_in_this_method": false}, "notes_on_the_results": {"notes": ["The remaining notes are on the crystal's structure and ground state.", "The magnetic order is undecided, since the lowest states are too close to rank with confidence."]}, "run_times": {"this_property": ["Our DFT code, r²SCAN single point with Bader charges (11 atoms, 480 k-points, spin-polarised): 6.5 min on 16 vCPUs (AMD EPYC)."]}}